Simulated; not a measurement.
{"formula": "BaCa(O2)2", "space_group": "P-1", "property": "elastic stiffness", "method": {"name": "r²SCAN, from the stresses under strains of about 1% with the atoms relaxed, at 0 K", "program": "dft", "known_error": "In our tests of r²SCAN on semiconductors and insulators without moments, the bulk modulus was typically 6% from the measured one (167 crystals), and the shear modulus 4%, mostly too high (57)."}, "notes": ["The constants are the independent ones, in Voigt's notation, with x along a and y in the plane of a and b.", "The first three moduli are a polycrystal's, as Hill's means of Reuss's and Voigt's bounds, and they give the sound speeds and the Debye temperature. The hydrostatic bulk modulus is a single crystal's, in the limit of zero pressure. The minimum conductivity is Cahill's estimate of what vibrations alone would carry in the same solid fully disordered, at high temperature, and isn't the crystal's.", "An elastically stable crystal can still have unstable vibrations.", "The remaining notes are on the crystal's structure and ground state.", "The gap in r²SCAN is typically 20 to 30% too narrow, by our tests."], "structure": {"cell": {"a": 3.963, "b": 4.114, "c": 5.643, "alpha": 88.51, "beta": 87.45, "gamma": 80.05}, "sites": [["Ba", "1a", 0, 0, 0], ["Ca", "1h", 0.5, 0.5, 0.5], ["O", "2i", 0.0641, 0.1594, 0.4968], ["O", "2i", 0.4251, 0.4318, 0.8997]], "relaxed_in": "r²SCAN", "starting_structure": "a calculated one from the Open Quantum Materials Database"}, "values": {"bulk_modulus_GPa": 81.9, "shear_modulus_GPa": 37.0, "young_modulus_GPa": 96.5, "poisson_ratio": 0.3, "elastically_stable": true, "elastic_constants_GPa": {"C11": 122, "C12": 58.7, "C13": 61.6, "C22": 124, "C23": 53.8, "C33": 148, "C44": 35.4, "C55": 34.5, "C66": 50.7, "C14": -4.2, "C15": -0.9, "C16": -7.9, "C24": 0.8, "C25": -5.8, "C26": 6.5, "C34": -2.6, "C35": 6.4, "C36": 16.4, "C45": -4.1, "C46": -3.5, "C56": -3.3}, "density_g_per_cm3": 4.43, "hydrostatic_bulk_modulus_GPa": 81.4, "bulk_modulus_bounds_GPa": [81.4, 82.4], "shear_modulus_bounds_GPa": [35.3, 38.7], "universal_anisotropy_index": 0.5, "bulk_over_shear_modulus": 2.21, "young_moduli_along_x_y_z_GPa": [77.9, 88.4, 102], "linear_compressibilities_along_x_y_z_per_TPa": [4.19, 4.66, 3.43], "longitudinal_sound_speed_km_per_s": 5.44, "transverse_sound_speed_km_per_s": 2.89, "mean_sound_speed_km_per_s": 3.23, "debye_temperature_K": 389, "minimum_lattice_thermal_conductivity_W_per_m_K": 1.0}, "ground_state": {"method": "r²SCAN", "program": "dft", "energy_above_hull_meV_per_atom": 72, "magnetic_order": "none"}, "run_times": {"this_property": ["r²SCAN relaxation in a fixed cell for the elastic constants, 13 runs (6 atoms, 216 k-points): from 8 s to 12 s (both of those: 4 steps) on 16 vCPUs (AMD EPYC), summing to 2.0 min."]}}